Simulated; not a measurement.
{"formula": "MgMnO3", "space_group": "R-3", "property": "Raman spectrum", "method": {"name": "harmonic modes at Γ, from force constants by displacements in r²SCAN+U, and Raman tensors by perturbation theory in PBEsol, with Placzek's formula for a powder's areas at 532 nm and 300 K, off resonance", "program": "The DFT code, with our own scripts for the modes, their symmetries and their areas", "known_error": "In our tests on 11 magnets with a gap, ten of them with a U, half of 62 measured Raman lines were met within 1.2%, and nine in ten within 3.8%."}, "notes": ["Strongest means of largest area. Widths aren't calculated, and a narrow line may stand taller.", "At third order the DFT code takes a magnet only in a GGA without a U, whose gap is usually far too narrow, and the response may then be several times too large. So the lines' areas, the permittivity and any longitudinal frequency are unsettled, and nothing that rests on them counts as a value.", "Only a few kinds of bond are examined in naming a mode's motion, so it may also stretch others.", "Scattering by magnons is left out.", "The remaining notes are on the crystal's structure and ground state.", "In our tests on oxides, the gap in r²SCAN with a U missed measured ones by 0.5 eV on average, and was about as often too wide as too narrow.", "r²SCAN+U can choose the wrong magnetic order, or give one to a crystal that really has none."], "caution": "Some of these results are doubtful; see the notes after them.", "values": {"lines_allowed_by_symmetry": 10, "strongest_line_cm-1": null, "strongest_line_percent_of_area": null, "strongest_line_efficiency_1e-9_per_cm_per_sr": null, "total_efficiency_1e-9_per_cm_per_sr": null, "lines": [{"frequency_cm-1": 261, "symmetry": "Ag", "area_percent_of_strongest": null, "kinetic_energy_and_motion": "Mn 53%, Mg 43%"}, {"frequency_cm-1": 299, "symmetry": "Eg", "area_percent_of_strongest": null, "kinetic_energy_and_motion": "O 80%, Mg 20%"}, {"frequency_cm-1": 326, "symmetry": "Ag", "area_percent_of_strongest": null, "kinetic_energy_and_motion": "Mg 52%, Mn 44%"}, {"frequency_cm-1": 353, "symmetry": "Eg", "area_percent_of_strongest": null, "kinetic_energy_and_motion": "Mg 51%, Mn 29%, O 20%"}, {"frequency_cm-1": 428, "symmetry": "Ag", "area_percent_of_strongest": null, "kinetic_energy_and_motion": "O 96%"}, {"frequency_cm-1": 432, "symmetry": "Eg", "area_percent_of_strongest": null, "kinetic_energy_and_motion": "Mn 64%, Mg 24%"}, {"frequency_cm-1": 513, "symmetry": "Eg", "area_percent_of_strongest": null, "kinetic_energy_and_motion": "O 94%; stretches Mn–O"}, {"frequency_cm-1": 545, "symmetry": "Ag", "area_percent_of_strongest": null, "kinetic_energy_and_motion": "O 97%; stretches Mn–O"}, {"frequency_cm-1": 646, "symmetry": "Eg", "area_percent_of_strongest": null, "kinetic_energy_and_motion": "O 94%; stretches Mn–O and Mg–O"}, {"frequency_cm-1": 689, "symmetry": "Ag", "area_percent_of_strongest": null, "kinetic_energy_and_motion": "O 99%; stretches Mn–O and Mg–O"}], "optical_modes_by_where_symmetry_allows_them": {"Raman": "5Ag + 5Eg", "infrared": "4Au + 4Eu"}, "mean_electronic_permittivity_in_PBEsol": null}, "structure": {"cell": {"a": 4.943, "c": 13.712}, "sites": [["Mg", "6c", 0, 0, 0.1407], ["Mn", "6c", 0, 0, 0.342], ["O", "18f", 0.0182, 0.3753, 0.9222]], "relaxed_in": "r²SCAN+U (U = 1.7 eV on Mn)", "starting_structure": "a calculated one from the Materials Project"}, "ground_state": {"method": "r²SCAN+U", "program": "dft", "energy_above_hull_meV_per_atom": 0, "magnetic_order": "ferromagnetic"}, "notes_on_the_results": {"notes": ["By the unsettled areas, the line of largest area, at 689 cm⁻¹ and of symmetry Ag, has an efficiency of 924 × 10⁻⁹ per cm and steradian, and 41% of the area of all the lines. Together, they have 2257 × 10⁻⁹ per cm and steradian.", "In the vibration at 689 cm⁻¹, with the largest move of an atom taken as 0.1 Å, the first-order changes of length include +0.07 Å for Mn–O (1.90 to 1.91 Å long) and −0.09 to −0.04 Å for Mg–O (2.01 to 2.18 Å long, and changing most at 2.01).", "With a least direct gap of only 1.97 eV in PBEsol, the Raman strengths are rough, and in our test a gap of 1.2 eV gave ZnO the wrong strongest line. They grow fast as a gap narrows, so any error in the gap shows in them, and a laser of 2.33 eV that is near the real gap, or above it, gives other strengths, by resonance.", "A separate calculation of its harmonic spectrum, by frozen waves, found no imaginary mode at its own wavevectors.", "The remaining notes are on the crystal's structure and ground state.", "Learned potentials relaxed some other structures of this formula and put them higher, and DFT didn't calculate them, so one may still be lower."]}, "run_times": {"this_property": ["r²SCAN+U finite-difference Γ-point phonons with their ground state (10 atoms, 196 k-points, spin-polarised): 5.2 min on 4 vCPUs (Intel Xeon Platinum 8259CL).", "PBEsol single point, 3 runs (10 atoms, spin-polarised): from 5 s (100 k-points) to 12 s (432 k-points) on 4 vCPUs (Intel Xeon), summing to 22 s.", "PBEsol DFPT Raman tensors and χ⁽²⁾ with their ground state (10 atoms, 5×5×5 k-mesh, 6×6×6 k-mesh for the field's response in a reduced basis, spin-polarised): 5.7 min on 16 vCPUs (Intel Xeon).", "PBEsol single point with band energies (10 atoms, 432 k-points, bands at 142 k-points, spin-polarised): 7 s on 16 vCPUs (AMD EPYC).", "PBEsol single point with band energies, 2 runs (10 atoms, 432 k-points, spin-polarised): 11 s (bands at 48 k-points) and 12 s (bands at 19 k-points) on 4 vCPUs.", "Together these used 1.9 vCPU-hours."]}}